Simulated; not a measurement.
{"formula": "W2MoTe6", "space_group": "P-6m2", "property": "relaxed structure and formation energy", "method": {"name": "r²SCAN+rVV10", "program": "our DFT code", "known_error": "On layered crystals in our tests, it missed measured formation enthalpies by 0.08 eV per atom and volumes by 1.9% on average. Its competing phases and elements may have used any of our builds. Put on one zero, their energies agreed within 0.13 meV per atom in nine of ten, but about one magnetic run in fifty ended in another state."}, "notes": ["A learned potential took the relaxation's first steps, and DFT finished it. No distortion of lower symmetry was looked for, except any that an order of spins or orbitals brings, so the crystal may be unstable against one.", "The values with spin–orbit coupling rest on a further run, with no atom moved. All the others leave it out. In our tests on six compounds, our DFT code and VASP differed by 0.01 eV per atom on average in the coupling's effect on the formation energy.", "The hull is built from a list of measured and predicted phases of these elements, in the same method. Most of those were relaxed by a learned potential and then loosely by DFT, which in a few left the potential's cell as it was.", "In our tests the cohesive energies of 22 transition metals missed by 0.4 eV per atom on average, and a compound carries its elements' errors in proportion.", "A label such as Te1 counts that element's sites, in the structure's order.", "Through its 6 Te, W shares edges with 6 W. Through its 6 Te, Mo shares edges with 6 Mo.", "The formation energy is relative to bcc W, bcc Mo and trigonal Te.", "Without spin–orbit coupling, a narrow gap in r²SCAN+rVV10 of a compound of Sb, Te, Hg or Tl can be too wide as well as too narrow.", "With spin–orbit coupling a gap in r²SCAN+rVV10 is usually too narrow, so it needn't be nearer the real one than the gap without."], "caution": "Some of these results are doubtful; see the notes after them.", "structure": {"cell": {"a": 3.539, "c": 22.045}, "sites": [["W", "2g", 0, 0, 0.3221], ["Mo", "1c", "1/3", "2/3", 0], ["Te", "2g", 0, 0, 0.0815], ["Te", "2h", "1/3", "2/3", 0.2404], ["Te", "2h", "1/3", "2/3", 0.4037]], "relaxed_in": "r²SCAN+rVV10", "before_relaxation": {"source": "a calculated one from the Alexandria database", "space_group": "P-6m2", "cell": {"a": 3.555, "c": 23.356}, "sites": [["W", "2g", 0, 0, 0.3195], ["Mo", "1c", "1/3", "2/3", 0], ["Te", "2g", 0, 0, 0.0775], ["Te", "2h", "1/3", "2/3", 0.2416], ["Te", "2h", "1/3", "2/3", 0.3973]]}}, "values": {"formation_energy_eV_per_atom": -0.147, "energy_above_hull_meV_per_atom": 32, "cohesive_energy_eV_per_atom": 4.35, "band_gap_eV": 0.97, "gap_is_direct": false, "least_direct_gap_eV": 0.98, "density_g_per_cm3": 8.54, "volume_Å3_per_atom": 26.56, "magnetic_order": "none", "formation_energy_with_spin_orbit_eV_per_atom": -0.123, "band_gap_with_spin_orbit_eV": 0.67, "least_direct_gap_with_spin_orbit_eV": 0.7, "dimensions_of_bonding": 2, "is_polar": false, "nearest_neighbours_Å": {"Mo–Te": 2.72, "W–Te": 2.72}, "neighbours": {"W": "6 Te at 2.72 Å and 6 W at 3.54 Å [WTe₆ trigonal prism]", "Mo": "6 Te at 2.72 Å [MoTe₆ trigonal prism]", "Te1": "3 Mo at 2.72 Å", "Te2": "3 W at 2.72 Å", "Te3": "3 W at 2.72 Å"}, "shortest_distances_of_other_pairs_Å": {"Mo–Mo": 3.54}, "lowest_mixture_of_other_formulas": [{"formula": "WTe2", "space_group": "Pmn2_1", "share_of_atoms": 0.667, "formation_energy_eV_per_atom": -0.115, "structure_is_from": "the Materials Project"}, {"formula": "MoTe2", "space_group": "P6_3/mmc", "share_of_atoms": 0.333, "formation_energy_eV_per_atom": -0.306, "structure_is_from": "the Materials Project"}], "energy_above_that_mixture_meV_per_atom": 32}, "notes_on_the_results": {"notes": ["In a separate calculation of its elastic constants at 0 K, a strain lowered the structure's energy, so it came out mechanically unstable. These values are for it undistorted.", "The strongest bonds, judged by their lengths, form layers, and the shortest contact between those is Te–Te at 4.06 Å.", "Another structure of this formula, one from the Materials Project in space group P3m1, is level with the crystal, and has nearly the same volume.", "No moments survive from a start with parallel spins.", "The band gap is indirect, from H to a point near k = (0.2, 0.2, 0). The least direct gap lies at H. Here k is in the reciprocal axes of the conventional cell."]}, "run_times": {"relaxation_and_ground_state": ["The learned potential PET-MAD, first guess at the structure, which DFT may not use (9 atoms): 16 s on 4 vCPUs (AMD EPYC).", "Our DFT code, r²SCAN+rVV10 single point, 2 runs (9 atoms): 10 s (36 k-points) and 23 s (49 k-points, spin-polarised) on 4 vCPUs (AMD EPYC).", "Our DFT code, r²SCAN+rVV10 relaxation (9 atoms, 49 k-points, 7 steps): 23 s on 4 vCPUs (AMD EPYC).", "Our DFT code, r²SCAN+rVV10 relaxation (9 atoms, 242 k-points, 2 steps): 10 s on 16 vCPUs (AMD EPYC).", "Our DFT code, r²SCAN+rVV10 single point with band energies, 3 runs (9 atoms, 49 k-points): from 15 s (bands at 14 k-points) to 24 s (bands at 39 k-points) on 4 vCPUs (AMD EPYC), summing to 56 s.", "Our DFT code, r²SCAN+rVV10+SOC single point with band energies, 2 runs (9 atoms, 36 k-points): 16 s (bands at 11 k-points) and 16 s (with a search for the band edges over many further k-points) on 16 vCPUs (AMD EPYC).", "Together these used 20 vCPU-minutes."]}}